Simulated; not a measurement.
{"formula": "Zr3SnO8", "space_group": "I-42m", "property": "effective masses", "method": {"name": "r²SCAN without spin–orbit coupling or phonons, as the bare bands' conductivity masses, averaged over each edge's carriers at 300 K", "program": "The DFT code and BoltzTraP2 26.3.1", "known_error": "In our tests against HSE06 with spin–orbit coupling, r²SCAN's mean masses were 8% off for the electrons of 12 semiconductors and 13% off for the holes of nine, which were mostly too light."}, "notes": ["A carrier's mass is the harmonic mean over directions.", "The distance to the next band is the least at one k-point, among the states within 0.1 eV of the edge.", "Coordinates of k are in the reciprocal axes of the conventional cell.", "The remaining notes are on the crystal's structure and ground state.", "The gap in r²SCAN is typically 20 to 30% too narrow, by our tests."], "values": {"electron_mass_mₑ": 1.3, "electron_masses_by_direction_mₑ": {"in the ab plane": 1.4, "along c": 1.1}, "electron_density_of_states_mass_mₑ": 1.2, "effective_density_of_conduction_states_at_300_K_per_cm3": 3.2e+19, "conduction_bottom_at": "Γ", "distance_to_the_next_conduction_band_eV": 0.55, "hole_mass_mₑ": 2.5, "hole_masses_by_direction_mₑ": {"in the ab plane": 2.6, "along c": 2.4}, "hole_density_of_states_mass_mₑ": 4.3, "effective_density_of_valence_states_at_300_K_per_cm3": 2.2e+20, "valence_top_at": "zone-boundary point k = (0, 0, 1)", "distance_to_the_next_valence_band_eV": 0.0}, "structure": {"cell": {"a": 5.094, "c": 10.541}, "sites": [["Zr", "2a", 0, 0, 0], ["Zr", "4d", 0, 0.5, 0.25], ["Sn", "2b", 0, 0, 0.5], ["O", "8i", 0.2197, 0.2197, 0.1557], ["O", "8i", 0.2358, 0.2358, 0.4041]], "relaxed_in": "r²SCAN", "starting_structure": "a calculated one from the Alexandria database"}, "ground_state": {"method": "r²SCAN", "program": "dft", "energy_above_hull_meV_per_atom": 54, "magnetic_order": "none"}, "notes_on_the_results": {"notes": ["Two bands meet at the valence top."]}, "run_times": {"this_property": ["r²SCAN single point with band energies (12 atoms, 75 k-points, bands at 48 k-points): 12 s on 4 vCPUs (AMD EPYC).", "r²SCAN single point with band energies, 4 runs (12 atoms, 75 k-points): from 10 s (bands at 249 k-points) to 13 s (bands at 320 k-points) on 16 vCPUs (AMD EPYC), summing to 48 s.", "BoltzTraP2, band interpolation and Boltzmann transport (12 atoms, 6 bands, 501 irreducible k-points): 7 s on 4 vCPUs (Intel Xeon).", "Together these used 14 vCPU-minutes."]}}